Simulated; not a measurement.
{"series": "Two layers of BN, parallel", "what_changes": "the vertical pressure", "about": "These values are gathered from the members' own records, and the series may have further members that aren't given here. A pair of members is compared in the methods that have both. The methods disagree on it if two put it in opposite orders, each by more than any stated margin, and it's otherwise too close to tell if one is within that margin. Signs are counted likewise. A percentage is null where the mean size is within the margin. Agreement between methods doesn't show that they're right.", "quantities": [{"quantity": "the size of the change in the potential's step between the two hollow stackings, in mV", "methods_and_checks": ["Plane-wave PAW DFT in VASP, for free-standing layers with static nuclei, each in its method's own structure. Any values in HSE06 or the RPA are instead single points on the r²SCAN+rVV10 structures. Each layer's type of structure is assumed, and it may never have been made in that form. r²SCAN+rVV10's steps are 10% off measured ones in bilayers and 20% in thicker stacks, for BN and dichalcogenides. It puts MoS₂'s above those of WS₂, MoSe₂ and WSe₂, where the one study of all four puts it lowest. Barriers, binding energies and gaps weren't checked against measurements, and the one wall's width that was is 51% too large. "], "members": [{"member": "0 GPa", "r²SCAN+rVV10": 230.2, "LDA": 302.5, "HSE06-D3(BJ)": 218.3}, {"member": "0.5 GPa", "r²SCAN+rVV10": 258.7, "LDA": 341.1, "HSE06-D3(BJ)": 246.7}, {"member": "1 GPa", "r²SCAN+rVV10": 284.0, "LDA": 376.7, "HSE06-D3(BJ)": 271.9}, {"member": "2 GPa", "r²SCAN+rVV10": 333.5, "LDA": 441.2, "HSE06-D3(BJ)": 321.8}, {"member": "4 GPa", "r²SCAN+rVV10": 421.9, "LDA": 552.6, "HSE06-D3(BJ)": 411.6}, {"member": "8 GPa", "r²SCAN+rVV10": 577.8, "LDA": 737.6, "HSE06-D3(BJ)": 571.3}], "agreement": {"margin": 1.0, "all methods": {"on_each_member's_sign": {"agree": 6, "disagree": 0}, "on_each_pair's_order": {"agree": 15, "disagree": 0}}, "LDA against r²SCAN+rVV10": {"on_each_member's_sign": {"agree": 6, "disagree": 0}, "on_each_pair's_order": {"agree": 15, "disagree": 0}, "mean_difference": 108.0, "mean_absolute_difference_as_percent_of_the_mean_size": 30.7, "mean_absolute_difference_in_changes_between_members_as_percent_of_their_mean_size": 26.2}, "HSE06-D3(BJ) against r²SCAN+rVV10": {"on_each_member's_sign": {"agree": 6, "disagree": 0}, "on_each_pair's_order": {"agree": 15, "disagree": 0}, "mean_difference": -10.7, "mean_absolute_difference_as_percent_of_the_mean_size": 3.1, "mean_absolute_difference_in_changes_between_members_as_percent_of_their_mean_size": 1.5}}}, {"quantity": "the barrier to sliding out of the lower hollow, in meV per cell"}, {"quantity": "the spacing in the lower hollow, in Å", "methods_and_checks": ["Plane-wave PAW DFT in VASP, for free-standing layers with static nuclei, each in its method's own structure. Any values in HSE06 or the RPA are instead single points on the r²SCAN+rVV10 structures. Each layer's type of structure is assumed, and it may never have been made in that form. r²SCAN+rVV10's steps are 10% off measured ones in bilayers and 20% in thicker stacks, for BN and dichalcogenides. It puts MoS₂'s above those of WS₂, MoSe₂ and WSe₂, where the one study of all four puts it lowest. Barriers, binding energies and gaps weren't checked against measurements, and the one wall's width that was is 51% too large. "], "members": [{"member": "0 GPa", "r²SCAN+rVV10": 3.292, "LDA": 3.223}, {"member": "0.5 GPa", "r²SCAN+rVV10": 3.247, "LDA": 3.173}, {"member": "1 GPa", "r²SCAN+rVV10": 3.209, "LDA": 3.132}, {"member": "2 GPa", "r²SCAN+rVV10": 3.146, "LDA": 3.066}, {"member": "4 GPa", "r²SCAN+rVV10": 3.049, "LDA": 2.969}, {"member": "8 GPa", "r²SCAN+rVV10": 2.917, "LDA": 2.839}], "agreement": {"margin": 0.005, "all methods": {"on_each_member's_sign": {"agree": 6, "disagree": 0}, "on_each_pair's_order": {"agree": 15, "disagree": 0}}, "LDA against r²SCAN+rVV10": {"on_each_member's_sign": {"agree": 6, "disagree": 0}, "on_each_pair's_order": {"agree": 15, "disagree": 0}, "mean_difference": -0.0763, "mean_absolute_difference_as_percent_of_the_mean_size": 2.4, "mean_absolute_difference_in_changes_between_members_as_percent_of_their_mean_size": 2.9}}}, {"quantity": "the gap in the hollow that is lower in r²SCAN+rVV10, in eV", "methods_and_checks": ["Plane-wave PAW DFT in VASP, for free-standing layers with static nuclei, each in its method's own structure. Any values in HSE06 or the RPA are instead single points on the r²SCAN+rVV10 structures. Each layer's type of structure is assumed, and it may never have been made in that form. r²SCAN+rVV10's steps are 10% off measured ones in bilayers and 20% in thicker stacks, for BN and dichalcogenides. It puts MoS₂'s above those of WS₂, MoSe₂ and WSe₂, where the one study of all four puts it lowest. Barriers, binding energies and gaps weren't checked against measurements, and the one wall's width that was is 51% too large. "], "members": [{"member": "0 GPa", "r²SCAN+rVV10": 5.104, "LDA": 4.327, "HSE06": 5.753}, {"member": "0.5 GPa", "r²SCAN+rVV10": 5.088, "LDA": 4.307, "HSE06": 5.759}, {"member": "1 GPa", "r²SCAN+rVV10": 5.074, "LDA": 4.291, "HSE06": 5.764}, {"member": "2 GPa", "r²SCAN+rVV10": 5.05, "LDA": 4.263, "HSE06": 5.764}, {"member": "4 GPa", "r²SCAN+rVV10": 5.013, "LDA": 4.222, "HSE06": 5.725}, {"member": "8 GPa", "r²SCAN+rVV10": 4.96, "LDA": 4.166, "HSE06": 5.67}], "agreement": {"margin": 0.02, "all methods": {"on_each_member's_sign": {"agree": 6, "disagree": 0}, "on_each_pair's_order": {"agree": 9, "disagree": 0, "too_close_to_tell": 6}}, "LDA against r²SCAN+rVV10": {"on_each_member's_sign": {"agree": 6, "disagree": 0}, "on_each_pair's_order": {"agree": 13, "disagree": 0, "too_close_to_tell": 2}, "mean_difference": -0.785, "mean_absolute_difference_as_percent_of_the_mean_size": 15.6, "mean_absolute_difference_in_changes_between_members_as_percent_of_their_mean_size": 12.3}, "HSE06 against r²SCAN+rVV10": {"on_each_member's_sign": {"agree": 6, "disagree": 0}, "on_each_pair's_order": {"agree": 9, "disagree": 0, "too_close_to_tell": 6}, "mean_difference": 0.691, "mean_absolute_difference_as_percent_of_the_mean_size": 13.7, "mean_absolute_difference_in_changes_between_members_as_percent_of_their_mean_size": 48.3}}}, {"quantity": "a lone shear wall's width in the continuum model, in nm", "methods_and_checks": ["Plane-wave PAW DFT in VASP, for free-standing layers with static nuclei, each in its method's own structure. Any values in HSE06 or the RPA are instead single points on the r²SCAN+rVV10 structures. Each layer's type of structure is assumed, and it may never have been made in that form. r²SCAN+rVV10's steps are 10% off measured ones in bilayers and 20% in thicker stacks, for BN and dichalcogenides. It puts MoS₂'s above those of WS₂, MoSe₂ and WSe₂, where the one study of all four puts it lowest. Barriers, binding energies and gaps weren't checked against measurements, and the one wall's width that was is 51% too large. "], "members": [{"member": "0 GPa", "r²SCAN+rVV10": 6.83, "LDA": 6.52}, {"member": "0.5 GPa", "r²SCAN+rVV10": 6.38, "LDA": 6.03}, {"member": "1 GPa", "r²SCAN+rVV10": 6.03, "LDA": 5.65}, {"member": "2 GPa", "r²SCAN+rVV10": 5.48, "LDA": 5.11}, {"member": "4 GPa", "r²SCAN+rVV10": 4.76, "LDA": 4.41}, {"member": "8 GPa", "r²SCAN+rVV10": 3.93, "LDA": 3.64}], "agreement": {"margin": 0.05, "all methods": {"on_each_member's_sign": {"agree": 6, "disagree": 0}, "on_each_pair's_order": {"agree": 15, "disagree": 0}}, "LDA against r²SCAN+rVV10": {"on_each_member's_sign": {"agree": 6, "disagree": 0}, "on_each_pair's_order": {"agree": 15, "disagree": 0}, "mean_difference": -0.342, "mean_absolute_difference_as_percent_of_the_mean_size": 6.1, "mean_absolute_difference_in_changes_between_members_as_percent_of_their_mean_size": 3.2}}}]}